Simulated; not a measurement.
{"formula": "CdSnAsP", "space_group": "I2_12_12_1", "property": "Pockels effect", "method": {"name": "r²SCAN perturbation theory for χ⁽²⁾, the Raman tensors and the Born charges, and r²SCAN+rVV10 finite displacements for the vibrations at Γ, in a clamped cell at 0 K and at low optical frequency", "program": "The DFT code, with our own scripts for combining those by Veithen, Gonze and Ghosez's formula", "known_error": "The error of these figures isn't known, since our tests against measurement counted no such run."}, "notes": ["The values leave out spin–orbit coupling."], "caution": "Some of these results are doubtful; see the notes after them.", "values": {"largest_r_pm_per_V": null, "largest_n3r_pm_per_V": null, "largest_n3r_over_the_permittivity_along_the_field_pm_per_V": null}, "structure": {"cell": {"a": 5.97, "b": 6.038, "c": 11.778}, "sites": [["Cd", "4c", 0, 0.25, 0.1158], ["Sn", "4c", 0, 0.25, 0.6238], ["As", "4a", 0.2478, 0, 0.25], ["P", "4b", 0.25, 0.5122, 0]], "relaxed_in": "r²SCAN+rVV10", "starting_structure": "a calculated one, made by putting other elements into a structure from the Materials Project or the Crystallography Open Database and relaxing it with the learned potential PET-OMat"}, "ground_state": {"method": "r²SCAN+rVV10", "program": "dft", "energy_above_hull_meV_per_atom": 4, "magnetic_order": "none"}, "notes_on_the_results": {"notes": ["This run failed a check, so its figures are only in these notes, as calculated, and aren't given as values. In r²SCAN+rVV10 the least direct gap is only 0.39 eV, which is too small for us to rely on a response of third order.", "The electrons' response keeps r²SCAN's own gap, which is about 0.4 eV on its k-mesh, though a mesh can miss the band edges. The cell is clamped, as above its acoustic resonances, so the part that a piezoelectric strain adds is left out.", "r in pm/V, with its electrons' and its ions' parts in brackets, and x, y and z along a, b and c: r₆₃ = +5.14 (+6.35, −1.21), r₄₁ = +4.95 (+6.12, −1.17), r₅₂ = +4.74 (+6.06, −1.32), and symmetry gives the rest.", "The largest coefficient for any polarisation of the light and direction of the field is 5.72 pm/V, for light polarised at θ = 56° from z and φ = 46° from x, and a field at θ = 51° from z and φ = 43° from x. The clamped permittivity along that field is 15.1.", "Of that coefficient, taken as positive, the electrons give +7.13 pm/V and the ions −1.42. The ions' largest parts come from the vibrations at 215 cm⁻¹ (−0.27 pm/V, with its kinetic energy 78% on As and 18% on Sn), 234 cm⁻¹ (−0.21 pm/V, with 63% on As and 37% on Sn) and 324 cm⁻¹ (−0.20 pm/V, with 85% on P and 15% on Sn).", "The electrons' refractive index n at low frequency is 3.498 for light polarised along a, 3.481 along b and 3.563 along c. A field E changes the refractive index n by −n³rE/2.", "The product n³r reaches 248 pm/V, for about the same light and field as r.", "The ratio of n³r to the clamped permittivity along the field reaches 16.5 pm/V, for about the same light and field as r.", "The k-points, the basis and the real-space grids leave an error of up to about 18% of the largest entry of χ⁽²⁾ or of the Raman tensors. That is the program's own bound, whose part from the k-points was 2 to 25 times the true error in our tests.", "The remaining notes are on the crystal's structure and ground state.", "In r²SCAN+rVV10, a gap as narrow as this crystal's is often half the real one, or less."]}, "run_times": {"this_property": ["r²SCAN DFPT Raman tensors and χ⁽²⁾ with their ground state, 2 runs (8 atoms, 1,200-point k-mesh for the field's response in a reduced basis): 52 min (4×4×4 k-mesh) and 71 min (5×5×5 k-mesh) on 32 vCPUs (AMD EPYC).", "r²SCAN+rVV10 finite-difference Γ-point phonons with their ground state (8 atoms, 200 k-points): 4.7 min on 16 vCPUs (AMD EPYC).", "r²SCAN DFPT permittivity and Born charges with their ground state, 2 runs (8 atoms): 30 min (200 k-points, 8,400-point k-mesh for the field's response in a reduced basis) and 71 min (720 k-points, 5,376-point k-mesh for the field's response in a reduced basis) on 32 vCPUs.", "Together these used 121 vCPU-hours."]}}